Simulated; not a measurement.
{"formula": "CrSi", "space_group": "P2_13", "property": "an error bar on a formation energy", "method": {"name": "BEEF-vdW's ensemble, starting from the crystal as relaxed in r²SCAN", "program": "VASP 6.6.1", "settings": {"compare": "elements"}, "run_in": "BEEF-vdW", "as_run": ["Energies in BEEF-vdW, by VASP. Each spread is one standard deviation over its ensemble of functionals, with the structures and densities held.", "The crystal was relaxed again in BEEF-vdW, from its ground state's magnetic order, and its volume fell by 1.6% and its order became ferromagnetic."], "by_quantity": ["formation energy: BEEF-vdW, with its ensemble's spread"], "in_general": "The crystal, its elements and competing phases are relaxed in BEEF-vdW, a trained functional with an ensemble of variants (Wellendorff et al., 2012). Of our 124 nonmagnetic compounds, 65% had a measured enthalpy within one spread. BEEF-vdW's formation enthalpies were 0.18 eV per atom too shallow for insulators, 0.12 for carbides, nitrides and borides, and about right for intermetallics. The spread misses errors that all variants share, as in NiO. VASP gives the energies, their parts, forces and stresses, and ASE makes the ensemble's members from the parts. Our own scripts step the structures to their minima, take differences between phases, and work out the members' spread and shares."}, "notes": ["Energies in BEEF-vdW, by VASP. Each spread is one standard deviation over its ensemble of functionals, with the structures and densities held.", "It wasn't set against any competing phase.", "All the ensemble's functionals are GGAs, so its spread leaves out what a U or exact exchange would do to d or f electrons with moments. Our 124 test compounds had no moments."], "structure": {"cell": {"a": 4.621}, "sites": [["Cr", "4a", 0.1114, 0.1114, 0.1114], ["Si", "4a", 0.4039, 0.4039, 0.4039]], "relaxed_in": "r²SCAN", "starting_structure": "a measured one from the Crystallography Open Database"}, "values": {"formation_energy_in_BEEF-vdW_in_eV_per_atom": -0.261, "spread_of_the_formation_energy_over_BEEF-vdW's_ensemble_in_eV_per_atom": 0.212}, "notes_on_the_results": {"notes": ["The crystal was relaxed again in BEEF-vdW, from its ground state's magnetic order, and its volume fell by 1.6% and its order became ferromagnetic.", "Formation energy: −0.261 eV per atom, with a spread of 0.212, from antiferromagnetic bcc Cr (space group Im-3m) and Si (space group Fd-3m)."], "on_the_method": {"caveats": ["Its ground state is ferrimagnetic by opposed spins, unequal in size or number, on sites that are all alike in the starting structure."], "uncertainty_of_the_calculation": {"formation energy": "0.21 eV per atom"}}}, "run_times": {"this_calculation": ["VASP, BEEF-vdW single point, 2 runs (8 atoms, spin-polarised): 88 s (432 k-points) and 3.1 min (54 k-points, light settings) on 16 vCPUs (AMD EPYC).", "The learned potential PET-OMat, finite-difference Hessian to precondition DFT's relaxation, 3 runs (8 atoms): 8 s each on 4 vCPUs (Intel Xeon), summing to 24 s.", "VASP, BEEF-vdW relaxation, 3 runs (8 atoms, 250 k-points, spin-polarised): from 3.0 min (3 steps) to 12 min (5 steps) on 16 vCPUs (AMD EPYC), summing to 22 min.", "VASP, BEEF-vdW single point with its error ensemble, 3 runs: from 25 s (2 atoms, 8×8×8 k-mesh) to 1.7 min (8 atoms, 432 k-points, spin-polarised) on 16 vCPUs (AMD EPYC), summing to 2.7 min.", "Together these used 7.8 vCPU-hours."]}}